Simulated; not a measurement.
{"formula": "Cu2WO4", "space_group": "P-1", "property": "Seebeck coefficient against doping and temperature", "of": {"carriers": "electrons"}, "method": {"name": "Boltzmann equation at a constant relaxation time, on r²SCAN's bands with spin–orbit coupling", "program": "The DFT code and BoltzTraP2 26.3.1"}, "notes": ["BoltzTraP2 interpolated the bands from 120 k-points that symmetry leaves distinct, and misses further points near the edges by about 2 meV.", "Each mass is that of one parabolic band with as many electrons and the same conductivity or Seebeck coefficient. Those are of the electrons alone, and count the undoped crystal's own among them.", "The values without an axis are for grains of all orientations side by side. In so low a symmetry the axes are the conductivity's principal ones, which are found anew at each doping and temperature.", "While one sign of carrier conducts, the coefficient depends on how the relaxation time changes with energy, and not on its length. The second set of values has scattering in proportion to the density of states, which in doped crystals missed measurements by more, nearly always falling short, and sometimes had the wrong sign.", "Doping only moves the Fermi level in the static crystal's bands, which is crude at 10²¹ per cm³. Phonon drag and polarons are left out, and whether the crystal can be so doped or so heated isn't calculated.", "The remaining notes are on the crystal's structure and ground state.", "r²SCAN binds monovalent Cu in oxides too weakly against divalent Cu and the metal, by about 0.1 eV for each Cu atom in our test against measurement. So it makes Cu₂O unstable against CuO and Cu, though the real one is stable.", "r²SCAN puts Cu's and Ag's filled d levels too high, so such a compound's gap is typically 0.8 to 1.5 eV too narrow, and can close."], "caution": "Some of these results are doubtful; see the notes after them.", "values": {"net_doping_per_cm3": [1e+18, 1e+19, 1e+20, 1e+21], "seebeck_coefficient_microvolt_per_K": {"300 K": [-698, -500, -304, -127], "600 K": [-770, -572, -374, -178], "900 K": [-637, -595, -400, -200]}, "seebeck_coefficient_with_scattering_by_density_of_states_microvolt_per_K": {"300 K": [-635, -437, -246, -100], "600 K": [-744, -546, -349, -167], "900 K": [-671, -586, -390, -196]}, "seebeck_coefficient_by_axis_microvolt_per_K": {"best conducting": {"300 K": [-716, -519, -325, -154], "600 K": [-795, -597, -399, -200], "900 K": [-721, -613, -416, -214]}, "second": {"300 K": [-687, -488, -291, -92], "600 K": [-728, -530, -331, -129], "900 K": [-549, -552, -357, -156]}, "third": {"300 K": [-668, -470, -273, -104], "600 K": [-755, -557, -360, -172], "900 K": [-436, -589, -400, -204]}}, "conductivity_over_relaxation_time_1e18_per_ohm_m_s": {"300 K": [0.0058, 0.058, 0.57, 4.8], "600 K": [0.0045, 0.045, 0.45, 4.1], "900 K": [0.0056, 0.038, 0.37, 3.5]}, "conductivity_over_relaxation_time_by_axis_1e18_per_ohm_m_s": {"best conducting": {"300 K": [0.0081, 0.081, 0.8, 7.8], "600 K": [0.0077, 0.077, 0.77, 7.7], "900 K": [0.01, 0.071, 0.71, 6.9]}, "second": {"300 K": [0.0067, 0.067, 0.65, 5.0], "600 K": [0.0041, 0.041, 0.4, 3.3], "900 K": [0.0043, 0.028, 0.27, 2.3]}, "third": {"300 K": [0.0027, 0.027, 0.25, 1.7], "600 K": [0.0017, 0.017, 0.17, 1.4], "900 K": [0.0024, 0.014, 0.14, 1.2]}}, "undoped_seebeck_coefficient_microvolt_per_K": {"600 K": -551, "900 K": -430}, "undoped_seebeck_coefficient_with_scattering_by_density_of_states_microvolt_per_K": {"600 K": -725, "900 K": -536}, "undoped_seebeck_coefficient_by_axis_microvolt_per_K": {"best conducting": {"600 K": -800, "900 K": -612}, "second": {"600 K": -423, "900 K": -252}, "third": {"600 K": -115, "900 K": -134}}, "undoped_conductivity_over_relaxation_time_1e18_per_ohm_m_s": {"600 K": 4.8e-05, "900 K": 0.0036}, "undoped_conductivity_over_relaxation_time_by_axis_1e18_per_ohm_m_s": {"best conducting": {"600 K": 7e-05, "900 K": 0.0059}, "second": {"600 K": 4.6e-05, "900 K": 0.003}, "third": {"600 K": 2.7e-05, "900 K": 0.0019}}, "undoped_carriers_of_each_sign_per_cm3": {"600 K": 7700000000000000.0, "900 K": 7.3e+17}, "fermi_level_above_the_conduction_band_bottom_eV": {"300 K": [-0.15, -0.09, -0.03, 0.05], "600 K": [-0.35, -0.24, -0.11, 0.02], "900 K": [-0.55, -0.4, -0.22, -0.02]}, "conductivity_mass_in_electron_masses": {"300 K": [4.8, 4.8, 5.0, 5.8], "600 K": [6.2, 6.2, 6.3, 6.8], "900 K": [7.5, 7.5, 7.6, 8.1]}, "seebeck_mass_in_electron_masses": {"300 K": [4.9, 4.9, 4.9, 4.8], "600 K": [4.3, 4.3, 4.2, 4.0], "900 K": [3.5, 3.5, 3.5, 3.2]}, "highest_power_factor_over_relaxation_time_1e10_W_per_m_K2_s": {"300 K": 8.2, "600 K": 13, "900 K": 14}, "doping_at_that_power_factor_per_cm3": {"300 K": 6e+20, "600 K": 1e+21, "900 K": 1e+21}, "seebeck_coefficient_at_that_power_factor_microvolt_per_K": {"300 K": -162, "600 K": -181, "900 K": -200}, "gap_of_these_bands_eV": 1.24}, "structure": {"cell": {"a": 5.861, "b": 7.89, "c": 8.142, "alpha": 110.19, "beta": 95.1, "gamma": 93}, "sites": [["Cu", "1a", 0, 0, 0], ["Cu", "1b", 0, 0, 0.5], ["Cu", "2i", 0.1283, 0.3617, 0.0481], ["Cu", "2i", 0.143, 0.2423, 0.3368], ["Cu", "2i", 0.2193, 0.7041, 0.4013], ["W", "2i", 0.3475, 0.638, 0.7747], ["W", "2i", 0.4913, 0.072, 0.8201], ["O", "2i", 0.1341, 0.6645, 0.6025], ["O", "2i", 0.1389, 0.5415, 0.8754], ["O", "2i", 0.2493, 0.0652, 0.6696], ["O", "2i", 0.2801, 0.8215, 0.2472], ["O", "2i", 0.2921, 0.9226, 0.9488], ["O", "2i", 0.4196, 0.2871, 0.0086], ["O", "2i", 0.4342, 0.1735, 0.2867], ["O", "2i", 0.489, 0.4536, 0.658]], "relaxed_in": "r²SCAN", "starting_structure": "a calculated one from the Materials Project"}, "ground_state": {"method": "r²SCAN", "program": "dft", "energy_above_hull_meV_per_atom": 54, "magnetic_order": "none"}, "notes_on_the_results": {"notes": ["The undoped crystal's own electrons and holes change the coefficient by 10 μV/K or more up to 10¹⁸ per cm³ at 900 K, and the second set's often at heavier doping and lower temperature too. Those values hang on the gap, and on giving electrons and holes the same relaxation time. r²SCAN usually makes a gap too narrow. HSE06 gives these bands a gap of 2.29 eV.", "The bands have a gap of 1.24 eV, against a gap of 1.30 eV without spin–orbit coupling.", "Within 0.3 eV of their bottom, the conduction bands have minima at the zone-boundary point k = (0, 0.5, 0) (one valley), at a point near k = (0.01, −0.4, 0.17) (2 valleys, 0.10 eV higher) and at the zone-boundary point k = (0.5, 0, 0) (one valley, 0.28 eV higher). Here k is in the reciprocal axes of the conventional cell. Valleys with a barrier of under 15 meV between them count as one.", "The undoped values hang on the gap, and the coefficient above all on the assumption that electrons and holes have the same relaxation time. At 600 K they hold only for a perfect crystal, since a real one's defects can outnumber so few carriers. At 600 K the coefficient can be tens of μV/K off, since the sums count no state over 18 kT from the Fermi level. At 300 K the gap is too wide for the sums to give them.", "The highest power factor is sought among the dopings of 10¹⁷ to 10²¹ per cm³ that give the coefficient the carriers' own sign, and leave the Fermi level within 0.5 eV of the gap. At 900 K it is still rising at one of those limits.", "The remaining notes are on the crystal's structure and ground state.", "Learned potentials relaxed some other structures of this formula and put them higher, and DFT didn't calculate them, so one may still be lower."], "on_the_method": {"known_error": "In our only tests with gaps over 1 eV in r²SCAN, on three oxides and TiCoSb, whose gaps reach 2.2 eV, it fell short of all 14 measured coefficients, typically by a third."}}, "run_times": {"this_property": ["r²SCAN+SOC single point with band energies, 2 runs (28 atoms, 36 k-points): 1.9 min (bands at 87 k-points) and 2.3 min (bands at 61 k-points) on 16 vCPUs (AMD EPYC).", "BoltzTraP2, band interpolation and Boltzmann transport (28 atoms, 23 bands, 120 irreducible k-points): 7 s on 4 vCPUs (AMD EPYC).", "BoltzTraP2, band interpolation and search for valleys (28 atoms, 23 bands, 120 irreducible k-points): 3 s on 4 vCPUs (AMD EPYC).", "Together these used 67 vCPU-minutes."]}}